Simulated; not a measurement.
{"formula": "BaTiO3", "space_group": "R3m", "property": "point defect", "of": {"defect": "Cu on Ba's site"}, "method": {"name": "DD-RSH-CAM supercell at one k-point, with the atoms relaxed from where r²SCAN left them after a search in PBEsol, and corrected for its size, with r²SCAN's changes of energy in a larger supercell of 130 atoms", "program": "VASP 6.6.1, with our DFT code for the band gap and the permittivities, and pydefect 0.10.1 for the correction", "known_error": "Only four levels of V to Ni in semiconductors were checked, which were 0.5 eV from measured ones on average and up to 1.2; those tests had no larger supercell and no relaxation in the hybrid. This method failed a later check on 3d metals on a host atom's site, though it would have passed without the cases in Ge. It missed 4 of 13 measured levels, and we allowed at most a fifth. With each missed one put at a band edge, it was off by 27% of the gap on average, and a guess of mid-gap by 28%. That leaves out 32 more, which it hadn't settled or hadn't been run for. Of the 8 in hosts other than Ge it missed 1, and was off by 19%, against that guess's 23%."}, "notes": ["Charges from +1 to −3 were calculated, in a supercell of 60 atoms whose images lie 9.8 Å apart. There, at one mean-value k-point, away from Γ, VASP relaxed 32 defect structures with PBEsol, and then, with r²SCAN, the best at each charge that the defect held. A relaxation stops, often at its first step in the second functional, once it is predicted to gain under 4 meV more in the first or 8 meV in the second, and that gain is counted. One that runs out of steps may have up to 50 meV left. The size correction (after Kumagai and Oba) uses a static permittivity of 24 to 46 by axis.", "Where Cu has a partly filled d or f shell, its levels are less sure, since its starting structures and spins come from semilocal functionals, and a hybrid too can misplace such a shell.", "Each charge's spin was chosen at a k-point that splits degenerate levels, and in PBEsol unless another came close there, so a higher one may be the true one. Only the nearest neighbours are listed, so longer bonds may be left out.", "The remaining notes are on the crystal's structure and ground state.", "The gap in r²SCAN is typically 20 to 30% too narrow, by our tests."], "values": {"host_band_gap_eV": 5.22, "stable_charges": [1, 0, -1], "transition_levels": [{"charges": "+1/0", "above_valence_band_eV": 0.96, "below_conduction_band_eV": 4.26}, {"charges": "0/-1", "above_valence_band_eV": 3.87, "below_conduction_band_eV": 1.35}], "capture_of_a_carrier": {"charge_before": -1, "captures": "hole", "zero_phonon_line_eV": 3.87, "relaxation_energy_eV": 1.89, "mean_phonon_energy_meV": 43, "huang_rhys_factor": null, "classical_barrier_to_nonradiative_capture_eV": 0.52, "emission_peak_if_radiative_eV": 1.98, "emission_width_at_300_K_eV": 0.81}}, "structure": {"cell": {"a": 5.68, "c": 6.994}, "sites": [["Ba", "3a", 0, 0, 0], ["Ti", "3a", 0, 0, 0.4865], ["O", "9b", 0.1635, 0.8365, 0.3496]], "relaxed_in": "r²SCAN", "starting_structure": "a measured one from the Crystallography Open Database"}, "ground_state": {"method": "r²SCAN", "program": "our DFT code", "energy_above_hull_meV_per_atom": 0, "magnetic_order": "none"}, "notes_on_the_results": {"notes": ["VASP then relaxed the perfect cell and three of the defect's structures in DD-RSH-CAM, on the same lattice. The perfect cell's atoms moved by up to 0.03 Å, which gained 0.18 eV, and the defect's structures were given the same moves beforehand. The valence-band top is the perfect cell's highest level, moved by r²SCAN's step from its k-point to the true top. The gap of 5.22 eV is DD-RSH-CAM's by our DFT code on r²SCAN's structure, plus the 0.26 eV by which relaxing widened it at the cell's k-point. DD-RSH-CAM's share of exact exchange falls from 100% at short range to 19% at long range, which is the inverse of the crystal's electronic permittivity, and is half way between at 0.3 Å. Where a band edge is made of d levels whose shell isn't full, DD-RSH-CAM's gap can be far too wide: by 1 to 3 eV in the monoxides from MnO to NiO (Liu et al., 2020, J. Phys.: Condens. Matter 32, 015502). In our tests it is 0.7 eV too wide in TiO₂, whose shell is empty, and in LiCoO₂, whose cobalt has no moment, it is 6.5 eV where HSE06 gives 4.2.", "With r²SCAN, VASP also relaxed the states that are stable or nearly so in a larger supercell, of 130 atoms whose images lie 12.7 Å apart, and corrected them likewise. That changed their energies by 0.00 eV at +1, +0.05 eV at 0 and −0.03 eV at −1. DD-RSH-CAM wasn't run in that cell, and its energies at those charges are given the same changes.", "As the Fermi level rises through the gap, the defect's charge goes from +1 to 0, then −1. (+1/0) lies 0.96 eV above the valence-band top and 4.26 eV below the conduction-band bottom. (0/−1) lies 3.87 eV above the valence-band top and 1.35 eV below the conduction-band bottom.", "Counting from the valence-band top, the study from r²SCAN's energies, in HSE06's gap of 4.0 eV, has (+1/0) at 1.55 eV; (0/−1) at 2.63 eV. That puts (+1/0) 2.41 eV and (0/−1) 1.33 eV below HSE06's conduction-band bottom.", "At a charge of −1, it has 9 O at 2.19 to 3.00 Å, where Ba had 12 O at 2.76 to 2.94 Å (of which 3 O are now 3.60 Å away), and lies 0.8 Å off the site. At a charge of 0, with one unpaired electron and 78% of the atoms' spin on one Cu, it has 4 O at 1.98 Å, where Ba had 12 O at 2.76 to 2.94 Å (of which 8 O are now 3.25 to 4.00 Å away), and lies 1.4 Å off the site. At a charge of +1, it has 4 O at 1.83 Å, where Ba had 12 O at 2.76 to 2.94 Å (of which 8 O are now 3.35 to 4.14 Å away), and lies 1.5 Å off the site.", "The defect's own relaxation in DD-RSH-CAM gained 0.12 eV at +1, 0.07 eV at 0 and 0.10 eV at −1.", "At a charge of −1 the defect can capture a hole from the valence-band top, which frees 3.87 eV. The atoms then move, by 9.9 amu^½ Å in mass-weighted distance, and give 1.89 eV to phonons, so the emission peaks at 1.98 eV. Of that relaxation, 0.41 eV is the correction for the cell's size, mostly for the ions' polarisation beyond it. The motion and its forces are only those within the cell. By the forces that set off that motion, the phonons' mean energy is 43 meV, and so the Huang–Rhys factor is 44. That makes the band 0.67 eV wide at half its height in the cold, and 0.81 eV at 300 K. The two states' parabolas cross 0.52 eV up, which is the classical barrier to capture without light. Any error in DD-RSH-CAM's gap passes into these energies. Stiff modes rule the phonons' mean energy, and far softer ones the atoms' motion, so that Huang–Rhys factor can't be trusted. This isn't the light of a transition within Cu's own d or f shells, which wasn't calculated. This hybrid's light wasn't checked against measurement.", "The functionals r²SCAN, HSE06 and DD-RSH-CAM agree that this defect can turn positive (a donor level) or negative (an acceptor level), and that it is stable at a charge of +1, 0 and −1. A level counts here however deep it is, and needn't dope the crystal. Of the levels that can be compared, (+1/0) differs most: r²SCAN, HSE06 and DD-RSH-CAM put it 39%, 30% and 18% of the way up their gaps, and differ by 21% of the gap. These results aren't independent: each hybrid starts from r²SCAN's structures and spins and tries no other charge, and r²SCAN takes HSE06's band edges."]}, "run_times": {"this_property": ["Our DFT code, r²SCAN DFPT permittivity and Born charges with their ground state (5 atoms, 128 k-points, further k-points of its own for the field's response): 5 s on 4 vCPUs (AMD EPYC).", "Our DFT code, RPA@r²SCAN dielectric matrix at one q-point with its ground state (5 atoms, 2×2×2 k-mesh, 585 empty bands, 150 eV screening cutoff): 3 s on 4 vCPUs (AMD EPYC).", "Our DFT code, DD-RSH-CAM single point (5 atoms, 128 k-points): 12 s on 16 vCPUs (AMD EPYC).", "Our DFT code, DD-RSH-CAM's screened stand-in single point with band energies (5 atoms, 128 k-points, bands at 2 k-points): 19 s on 16 vCPUs (AMD EPYC).", "Our DFT code, r²SCAN single point, 2 runs (5 atoms): 6 s (128 k-points) and 8 s (9×9×9 k-mesh) on 4 vCPUs (AMD EPYC).", "Our DFT code, HSE06 single point with band energies (5 atoms, 128 k-points, bands at 2 k-points): 14 s on 16 vCPUs (AMD EPYC).", "Our DFT code, r²SCAN single point with band energies (5 atoms, 250 k-points, bands at 4 k-points): 6 s on 4 vCPUs (AMD EPYC).", "Our DFT code, r²SCAN DFPT Γ-point phonons, permittivity and Born charges with their ground state (5 atoms, 128 k-points, further k-points of its own for the field's response): 19 s on 4 vCPUs (AMD EPYC).", "pydefect, finite-size charge corrections, 35 runs: 1 to 5 s each on 4 vCPUs (AMD EPYC), summing to 86 s.", "Its runs, timed or not, include those on the perfect crystal, and the semilocal search for the defect's structures."]}}